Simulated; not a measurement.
{"formula": "Ti4N3", "space_group": "Cmmm", "property": "optical response and colour of a metal", "method": {"name": "r²SCAN", "program": "dft", "known_error": "In our tests on 21 metals, its reflectance near 633 nm missed the measured one by 4 percentage points in the median, but by 19 to 28 in copper, TiN and AuAl₂, and in an earlier test by 38 in VN."}, "notes": ["The spectrum is that of independent particles, without local fields or spin–orbit coupling. The free electrons' damping isn't calculated, but taken as 0.1 eV. The transitions between bands are smeared by 0.1 eV, and their lifetimes, which would smooth peaks and dips, are left out.", "A reflectance is a flat surface's at normal incidence, and the colour is that of its mirror reflection in daylight. They and ε are means over polarisations. The film is free-standing and has that mean ε, and the sunlight is AM1.5G. The sphere is far smaller than the wavelength, and a value for a range is a mean over photon energy.", "The lowest plasmon is taken as the first energy at which ε₁ rises through zero with an ε₂ under 2, or under 5 if that zero is sharp. The strongest peak of energy loss can lie far higher. Over 8 eV ε₁ often grazes zero, so the plasmon can be many eV wide, and another zero could have counted. Its energy hasn't been tested against measurement."], "values": {"unscreened_plasma_energy_of_free_electrons_eV": 4.05, "least_unscreened_plasma_energy_over_polarisations_eV": 3.54, "polarisation_of_plasmon_and_onset": "along a", "lowest_plasmon_eV": 12.36, "interband_onset_eV": null, "reflectance_percent": {"450 nm": 57, "550 nm": 60, "633 nm": 63, "650 nm": 63}, "permittivity_at_633_nm": {"ε1": -5.8, "ε2": 24}, "interband_ε2": {"0.5 eV": 45, "0.75 eV": 35, "1 eV": 31, "1.25 eV": 27, "1.5 eV": 28, "2 eV": 23, "3 eV": 9.6, "5 eV": 6.5}, "plasmonic_quality_−ε1/ε2_at_633_nm": 0.24, "colour_CIELAB": {"L*": 82, "a*": 0, "b*": 3, "C*": 3}, "sunlight_absorbed_by_an_opaque_piece_percent": 40, "daylight_through_a_10_nm_film_percent": 22, "width_of_hyperbolic_range_eV": 0.0, "absorption_of_a_small_sphere_in_water_um2_per_um3": {"400 to 700 nm": 19, "700 to 1350 nm": 4.5}, "mean_interband_ε2_from_800_to_2500_nm": 32}, "structure": {"cell": {"a": 5.959, "b": 8.399, "c": 2.999}, "sites": [["Ti", "4g", 0.2607, 0, 0], ["Ti", "4j", 0, 0.2551, 0.5], ["N", "2c", 0.5, 0, 0.5], ["N", "4e", 0.25, 0.25, 0]], "relaxed_in": "r²SCAN", "starting_structure": "a calculated one from the Alexandria database"}, "ground_state": {"method": "r²SCAN", "program": "dft", "energy_above_hull_meV_per_atom": 14, "magnetic_order": "none"}, "notes_on_the_results": {"notes": ["The free electrons' plasma energy is 4.05 eV (4.3 along a, 3.5 along b and 4.3 along c). The plasmon is given for light polarised along a, where the crystal conducts best. That polarisation's ε₁ first rises through zero at 0.81 eV, but with an ε₂ of 34 that is too damped to count as a plasmon. The lowest zero that is sharp, or has little loss, is the plasmon at 12.36 eV.", "Up to 8 eV, the mean ε₂ of the transitions between bands has a local peak of 8.3 at 5.6 eV. For light polarised along a, the ε₂ of the transitions between bands is already over 1 at 0.3 eV, the lowest energy that is looked at, so no onset is given. A clear window, in which it stays under 1 just above the plasmon, is looked for only where the plasmon lies under 5 eV.", "At 633 nm, by axis, ε is −12 + 24i along a, 3.0 + 31i along b and −8.9 + 17i along c. Depending on the polarisation, it reflects 67% along a, 59% along b and 63% along c, a contrast of 8 points.", "Between 0.5 and 5 eV, a small sphere of it in water absorbs with its most prominent peak at 3.40 eV, where its cross-section for each volume is 56 μm² per μm³ and ε is −1.5 + 5.3i for the polarisation that absorbs most. The sphere's plasmon needs ε₁ near −3.5 and a small ε₂.", "From 0.82 eV to 2.05 eV, ε₁ is negative for one polarisation and positive for another, and that is the widest of several such stretches. But to count as hyperbolic it has to be larger in size than ε₂ in both, and no such range is 0.05 eV wide. Within that stretch it comes nearest at 1.71 eV, where ε is −1.7 + 35i along a, 9.8 + 30i along b and −7.9 + 24i along c."]}, "run_times": {"this_property": ["r²SCAN single point with independent-particle optics (7 atoms, 768 k-points, 46 empty bands): 39 min on 4 vCPUs (AMD EPYC)."]}}